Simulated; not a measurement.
{"formula": "BeTe", "space_group": "F-43m", "property": "quasiparticle band gap", "method": {"name": "G₀W₀ from r²SCAN, without phonons or spin–orbit coupling, but for the values that name the coupling", "program": "dft", "known_error": "In our tests on 16 semiconductors with heavy atoms, none an oxide, G₀W₀ from r²SCAN missed the measured band gap by 0.2 eV on average without spin–orbit coupling, and by 0.13 with it."}, "notes": ["For the gap with spin–orbit coupling, each band edge is moved as the coupling moves it in r²SCAN.", "The DFT code gives the quasiparticle levels, and our own scripts extrapolate them in plane waves and k-points and interpolate them onto a denser mesh of k-points."], "values": {"band_gap_eV": 3.26, "gap_type": "indirect", "valence_top_at": "Γ", "conduction_bottom_at": "X", "least_direct_gap_eV": 5.07, "least_direct_gap_at": "Γ", "numerical_error_eV": 0.07, "quasiparticle_weight_at_valence_top": 0.8, "quasiparticle_weight_at_conduction_bottom": 0.81, "gap_between_the_same_states_in_r²SCAN_eV": 2.38, "gap_between_the_same_states_with_bare_exchange_eV": 7.7, "band_gap_with_spin_orbit_eV": 2.97, "least_direct_gap_with_spin_orbit_eV": 4.75}, "measured": ["The measured band gap is about 2.7 eV, an indirect gap, at about 300 K, on a bulk sample, taken here to be of the form with space group F-43m (quoted by Woods-Robinson et al., arXiv:1910.08153, 2019).", "The measured least direct gap is about 4.1 eV, at room temperature (quoted by Woods-Robinson et al., arXiv:1910.08153, 2019).", "A measured gap includes the effects of vibrations and of spin–orbit coupling, which usually narrow it, and an optical one is lower again by the exciton's binding. Where the gap is indirect, a value that isn't said to be direct or indirect may be the lowest direct gap.", "Measured: band gap 2.8 eV (indirect).", "Measured: band gap 2.8 eV.", "Measured: smallest direct gap 4.1 eV (298 K).", "Measured: smallest direct gap 4.1 eV (zinc blende, 300 K, optical reflection)."], "structure": {"cell": {"a": 5.658}, "sites": [["Be", "4a", 0, 0, 0], ["Te", "4c", 0.25, 0.25, 0.25]], "relaxed_in": "r²SCAN", "starting_structure": "a calculated one from the Materials Project"}, "ground_state": {"method": "r²SCAN", "program": "dft", "energy_above_hull_meV_per_atom": 0, "band_gap_eV": 2.37, "band_gap_with_spin_orbit_eV": 2.09, "magnetic_order": "none"}, "notes_on_the_results": {"notes": ["On 128 k-points, with the screening and the empty bands cut off at 100 eV, G₀W₀'s gap is an unconverged 2.97 eV. Extrapolating the mesh, from 64 and 128 points, changes that by +0.06 eV. Extrapolating the basis, by runs with harder PAW files and cutoffs of up to 600 eV on a coarser mesh, changes it by +0.23 eV. The numerical error is about ±0.07 eV, mostly from the k-mesh."]}, "run_times": {"this_property": ["G₀W₀@r²SCAN quasiparticle energies with their ground state, 6 runs (2 atoms): from 2 s (2×2×2 k-mesh, 112 bands, 100 eV screening cutoff) to 4.5 min (2×2×2 k-mesh, 1,521 bands, 600 eV screening cutoff) on 4 vCPUs (Intel Xeon), summing to 6.1 min.", "r²SCAN single point with band energies (2 atoms, 6×6×6 k-mesh, bands at 9 k-points): 1 s on 4 vCPUs (Intel Xeon).", "r²SCAN+SOC single point with band energies (2 atoms, 6×6×6 k-mesh, with a search for the band edges): 15 s on 4 vCPUs (Intel Xeon).", "Together these used 25 vCPU-minutes."]}}